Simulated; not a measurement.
{"formula": "Sc2MoC2", "space_group": "C2/c", "property": "relaxed structure and formation energy", "method": {"name": "r²SCAN", "program": "dft", "known_error": "On alloys and other crystals with few anions or none in our tests, it missed measured formation enthalpies by 0.05 eV per atom and volumes by 1.5% on average. Its competing phases and elements may have used one too. Put on one zero, their energies agreed within 0.13 meV per atom in nine of ten, but about one magnetic run in fifty ended in another state."}, "notes": ["A learned potential took the relaxation's first steps, and DFT finished it. No distortion of lower symmetry was looked for, except any that an order of spins or orbitals brings, so the crystal may be unstable against one.", "The hull is built from a list of measured and predicted phases of these elements, in the same method. Most of those were relaxed by a learned potential and then loosely by DFT, which in a few left the potential's cell as it was.", "In our tests the cohesive energies of 22 transition metals missed by 0.4 eV per atom on average, and a compound carries its elements' errors in proportion.", "The states at the Fermi level are averaged over about 0.1 eV.", "A label such as Sc1 counts that element's sites, in the structure's order.", "Our list of phases has no other structure of this formula, so none was compared."], "values": {"formation_energy_eV_per_atom": -0.572, "energy_above_hull_meV_per_atom": 0, "cohesive_energy_eV_per_atom": 6.35, "band_gap_eV": 0.0, "states_at_fermi_level_per_eV_per_atom": 0.48, "unenhanced_sommerfeld_coefficient_mJ_per_K2_per_mol_of_atoms": 1.13, "density_g_per_cm3": 4.96, "volume_Å3_per_atom": 14.05, "magnetic_order": "none", "dimensions_of_bonding": 3, "is_polar": false, "nearest_neighbours_Å": {"Mo–C": 2.02, "Sc–C": 2.29}, "neighbours": {"Sc1": "4 C (2 at 2.29 and 2 at 2.35 Å), 4 Mo (2 at 3.02 and 2 at 3.28 Å) and 7 Sc at 3.14 to 3.24 Å", "Sc2": "4 C (2 at 2.29 and 2 at 2.34 Å), 5 Mo (1 at 3.02, 2 at 3.32 and 2 at 3.44 Å) and 7 Sc at 3.14 to 3.27 Å", "Mo": "4 C (2 at 2.02 and 2 at 2.15 Å), 2 Mo at 2.90 Å and 9 Sc at 3.02 to 3.44 Å", "C": "2 Mo at 2.02 and 2.15 Å and 4 Sc (2 at 2.29, 1 at 2.34 and 1 at 2.35 Å)"}, "lowest_mixture_of_other_formulas": [{"formula": "Sc4C3", "space_group": "I-43d", "share_of_atoms": 0.467, "formation_energy_eV_per_atom": -0.641, "structure_is_from": "the Materials Project"}, {"formula": "Sc2Mo2C3", "space_group": "C2/m", "share_of_atoms": 0.467, "formation_energy_eV_per_atom": -0.527, "structure_is_from": "OQMD"}, {"formula": "Mo", "share_of_atoms": 0.067}], "energy_above_that_mixture_meV_per_atom": -27}, "structure": {"cell": {"a": 5.475, "b": 9.779, "c": 5.49, "beta": 107.06}, "sites": [["Sc", "4e", 0, 0.0828, 0.25], ["Sc", "4e", 0, 0.7605, 0.25], ["Mo", "4e", 0, 0.4521, 0.25], ["C", "8f", 0.2301, 0.4173, -0.001]], "relaxed_in": "r²SCAN", "before_relaxation": {"source": "a guess, made by putting other elements into another crystal's structure, and relaxing or resizing it with learned potentials", "space_group": "C2/c", "cell": {"a": 5.473, "b": 9.854, "c": 5.455, "beta": 107.02}, "sites": [["Sc", "4e", 0, 0.0783, 0.25], ["Sc", "4e", 0, 0.7575, 0.25], ["Mo", "4e", 0, 0.4512, 0.25], ["C", "8f", 0.232, 0.4188, 0.0043]]}}, "notes_on_the_results": {"notes": ["The formation energy is relative to hcp Sc (ferromagnetic in r²SCAN, unlike the real metal; the moments lower it by about 40 meV per atom), bcc Mo and graphite.", "The relaxed crystal is itself among the listed phases, one built by analogy with a form of Sc₂WC₂.", "No lower state came from starting with parallel or opposed spins."]}, "run_times": {"relaxation_and_ground_state": ["The learned potential PET-MAD, first guess at the structure, which DFT may not use (10 atoms): 9 s on 4 vCPUs (Intel Xeon).", "r²SCAN single point, 3 runs (10 atoms): from 14 s (80 k-points, spin-polarised) to 19 s (288 k-points, light settings) on 4 vCPUs (AMD EPYC), summing to 47 s.", "r²SCAN single point, 9 runs: from 11 s (10 atoms, 294 k-points, spin-polarised, light settings) to 23 s (20 atoms, 144 k-points, spin-polarised, light settings) on 16 vCPUs (AMD EPYC), summing to 2.5 min.", "r²SCAN relaxation (10 atoms, 288 k-points, 6 steps): 11 s on 16 vCPUs (AMD EPYC).", "r²SCAN single point with band energies (10 atoms, 288 k-points, bands at 452 k-points): 15 s on 16 vCPUs (AMD EPYC).", "Together these used 51 vCPU-minutes."]}}